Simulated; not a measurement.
{"formula": "Ca2HfO4", "space_group": "Pbam", "property": "point defect", "of": {"defect": "Nb on Hf's site"}, "method": {"name": "HSE06 supercell at one k-point, with the atoms held where r²SCAN left them after a search in PBEsol, and corrected for its size", "program": "VASP 6.6.1, with our DFT code for the band gap and the permittivities, and pydefect 0.10.1 for the correction", "known_error": "Twenty donors' levels were 0.13 eV from measured ones on average, but the eight deeper than 0.1 eV were 0.3 off and the worst 1.2."}, "notes": ["Charges from +1 to −1 were calculated, in a supercell of 84 atoms whose images lie 11.3 Å apart. There, at one mean-value k-point, away from Γ, VASP relaxed twelve defect structures with PBEsol, and then, with r²SCAN, the best at each charge that the defect held. A relaxation stops, often at its first step in the second functional, once it is predicted to gain under 4 meV more in the first or 8 meV in the second, and that gain is counted. One that runs out of steps may have up to 50 meV left. The size correction (after Kumagai and Oba) uses a static permittivity of 12 to 23 by axis.", "Where Nb has a partly filled d or f shell, its levels are less sure, since its structures and spins come from semilocal functionals, and a hybrid too can misplace such a shell.", "Each charge's spin was chosen at a k-point that splits degenerate levels, and in PBEsol unless another came close there, so a higher one may be the true one. Only the nearest neighbours are listed, so longer bonds may be left out.", "The remaining notes are on the crystal's structure and ground state.", "The gap in r²SCAN is typically 20 to 30% too narrow, by our tests."], "caution": "Some of these results are doubtful; see the notes after them.", "structure": {"cell": {"a": 5.709, "b": 9.847, "c": 3.263}, "sites": [["Ca", "4g", 0.0668, 0.3195, 0], ["Hf", "2b", 0, 0, 0.5], ["O", "4g", 0.2278, 0.0444, 0], ["O", "4h", 0.1378, 0.8065, 0.5]], "relaxed_in": "r²SCAN", "starting_structure": "a calculated one from the Materials Project"}, "values": {"host_band_gap_eV": 5.47, "stable_charges": [1, 0, -1], "transition_levels": [{"charges": "+1/0", "above_valence_band_eV": 3.64, "below_conduction_band_eV": 1.82}, {"charges": "0/-1", "above_valence_band_eV": 4.8, "below_conduction_band_eV": 0.66}]}, "ground_state": {"method": "r²SCAN", "program": "our DFT code", "energy_above_hull_meV_per_atom": 3, "magnetic_order": "none"}, "notes_on_the_results": {"notes": ["VASP then ran HSE06 on three of the defect's structures and on the perfect cell, with the atoms held. Those are the states that were stable in r²SCAN or might become so, with any other spin that lay lowest in PBEsol but that neither of the two could hold, and the hybrid hasn't tested any other charge. The valence-band top is the perfect cell's highest level, moved by r²SCAN's step from its k-point to the true top, and the gap of 5.5 eV is HSE06's by our DFT code. These values leave out spin–orbit coupling, which hardly changes the ground state's gap.", "As the Fermi level rises through the gap, the defect's charge goes from +1 to 0, then −1. (+1/0) lies 3.64 eV above the valence-band top and 1.82 eV below the conduction-band bottom. (0/−1) lies 4.80 eV above the valence-band top and 0.66 eV below the conduction-band bottom.", "Counting from the valence-band top, the study from r²SCAN's energies, in the same gap, has (+1/0) at 3.77 eV; (0/−1) at 4.81 eV.", "At a charge of +1, it has 6 O at 1.99 to 2.06 Å, where Hf had 6 O at 2.06 to 2.13 Å. At a charge of 0, with one unpaired electron and 86% of the atoms' spin on one Nb, it has 6 O at 2.00 to 2.18 Å, where Hf had 6 O at 2.06 to 2.13 Å. At a charge of −1, with two unpaired electrons and 91% of the atoms' spin on one Nb, it has 6 O at 2.12 to 2.26 Å, where Hf had 6 O at 2.06 to 2.13 Å.", "HSE06 often makes so wide a gap too narrow, by a few tenths of an eV or, in the widest, by over 2 eV, so levels may lie further from one edge or both than is given, and one just inside the true gap may be missed.", "The remaining notes are on the crystal's structure and ground state.", "Learned potentials relaxed some other structures of this formula and put them higher, and DFT didn't calculate them, so one may still be lower."]}, "run_times": {"this_property": ["Our DFT code, r²SCAN single point (14 atoms, 60 k-points): 6 s on 4 vCPUs (AMD EPYC).", "Our DFT code, HSE06 single point with band energies (14 atoms, 30 k-points, bands at 2 k-points): 39 s on 16 vCPUs (AMD EPYC).", "Our DFT code, r²SCAN single point with band energies (14 atoms, 135 k-points, bands at 4 k-points): 11 s on 4 vCPUs (AMD EPYC).", "Our DFT code, r²SCAN DFPT Γ-point phonons, permittivity and Born charges with their ground state (14 atoms, 60 k-points, further k-points of its own for the field's response): 1.9 min on 4 vCPUs (Intel Xeon 6975P-C).", "pydefect, finite-size charge corrections, 14 runs: 2 to 4 s each on 4 vCPUs, summing to 38 s.", "Its runs, timed or not, include those on the perfect crystal, and the semilocal search for the defect's structures."]}}